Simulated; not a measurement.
{"formula": "VFe5Si4", "space_group": "P4/mmm", "property": "magnetocrystalline anisotropy and orbital moments", "method": {"name": "r²SCAN with spin–orbit coupling, in the projected form, by second variation, summed by tetrahedra, without the spins' canting", "program": "dft", "known_error": "On 20 ferromagnetic metals in our tests, given their measured structures and orders, it had the measured easy direction for 16 and the anisotropy constant within a factor of two for 10, but another order can reverse its sign. r²SCAN has no unique form for spins that can tilt. On 60 random magnets with small cells, in the DFT code but with smearing, older PAW data and coarser k-meshes, the spin–orbit part in its multicollinear form, which we trust less, differed from the projected form's by a median of 21%, and had the other sign for 6."}, "notes": ["The anisotropy is for 0 K, and includes the dipolar energy. We haven't tested the orbital moments against measurements.", "The remaining notes are on the crystal's structure and ground state.", "r²SCAN puts the magnetic metals Cr, Fe and Co too low in energy beside many of their compounds, so one that has been made can seem unstable, most of all where that element is among its competing phases.", "r²SCAN can give a metal moments that are too large, or that the real one lacks, and can choose the wrong order."], "caution": "The crystal's structure or ground state is in some doubt; see the notes after the results.", "values": {"anisotropy_constant_MJ_per_m3": 0.027, "anisotropy_energy_meV_per_magnetic_atom": 0.0088, "easy_axis": "c", "direction_is_clear_of_the_k_point_error": true, "spin_magnetisation_T": 0.06, "orbital_moments_μB": {"spins along c": {"V": -0.002, "Fe2": 0.017}, "spins along a": {"V": -0.004, "Fe2": 0.015}}}, "structure": {"cell": {"a": 2.735, "c": 13.994}, "sites": [["V", "1a", 0, 0, 0], ["Fe", "1d", 0.5, 0.5, 0.5], ["Fe", "2h", 0.5, 0.5, 0.1111], ["Fe", "2h", 0.5, 0.5, 0.3067], ["Si", "2g", 0, 0, 0.2063], ["Si", "2g", 0, 0, 0.4024]], "relaxed_in": "r²SCAN", "starting_structure": "a calculated one from the Alexandria database"}, "ground_state": {"method": "r²SCAN", "program": "dft", "energy_above_hull_meV_per_atom": 79, "magnetic_order": "ferrimagnetic"}, "notes_on_the_results": {"notes": ["In the calculated order, spins are opposed in all of the Fe2–Fe2 pairs at 2.73 Å and in none at 3.11 Å. An element's sites are numbered as they come in the structure. The real crystal's pattern can be another.", "Spin–orbit coupling is added to the collinear state by second variation. In r²SCAN the spin moments within atomic spheres are V 0.42, Fe2 ±0.94, Fe3 ±0.07 μB. The magnetic atoms are taken to be those of Fe2.", "The easy axis is c. Spins at right angles to it, along a, cost 0.0088 meV per magnetic atom more, so K = 0.0271 MJ/m³, to within about 0.0065 from the k-points and how they are summed.", "In meV per magnetic atom, the energy along a less that along c is made of +0.0063 from spin–orbit coupling in second variation with smearing, −0.0015 from removing the smearing and +0.0040 from the dipolar fields between the atoms (without a sample's shape). Half the change in each element's spin–orbit energy is V +0.0034, Fe +0.0021, Si +0.0010. That splits what two elements cause together equally between them, and would add up to the first part if second order were exact.", "Orbital moments are means over a site's atoms, projected on orthogonalised (Löwdin) atomic orbitals, in second variation, and positive where parallel to the atom's spin.", "The anisotropy field 2|K|/M would be 1.19 T and the hardness 3.22, but no field, magnetic hardness or energy product is given as a value where μ₀M is under 0.2 T.", "The dipolar part is summed over the spin density of the run without spin–orbit coupling. It leaves out each atom's field on itself, taking an atom to be all the points that lie nearest to it. With touching spheres as the atoms, it would be +0.0035 meV per magnetic atom, in place of +0.0040.", "In its projected form, r²SCAN sees the spin density only along the direction that is being tested, so a tilt of the spins away from that direction has no exchange field. Symmetry lets the spins cant when they lie along some of these directions. The projected form leaves out the energy of that canting, which can exceed the whole anisotropy, and reverse its sign.", "The finest k-mesh has 1,600 points. The directions' energies are summed on it by tetrahedra, which have no smearing but converge more slowly with the k-mesh. The density, the spin and orbital moments and the elements' shares have a Gaussian smearing of 0.1 eV. The PAW data and the cutoff, of 561 eV, are the defaults of the DFT code.", "The remaining notes are on the crystal's structure and ground state.", "In its magnetic order, a distortion shifts atoms by up to 0.01 Å, which is averaged out in the structure that is given."]}, "run_times": {"this_property": ["r²SCAN single point (20 atoms, 200 k-points, spin-polarised): 55 s on 4 vCPUs (Intel Xeon).", "NumPy and SciPy, dipolar sum over the spin density: 16 s on 4 vCPUs (Intel Xeon).", "r²SCAN single point with force-theorem magnetic anisotropy, continued from the converged state (20 atoms, 200 k-points, 1,600-point k-mesh for the non-self-consistent bands, spin-polarised): 8.0 min on 4 vCPUs (Intel Xeon).", "Together these used 37 vCPU-minutes."]}}